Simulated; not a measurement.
{"film": "amorphous Ga–Zn oxide (Ga:Zn = 1:2)", "atoms_in_a_cell": {"Ga": 24, "Zn": 48, "O": 84}, "method": "Plane-wave PAW calculations in our DFT code, on periodic amorphous cells of about 72 metal atoms, which a learned potential quenched and r²SCAN relaxed. The other methods are single points there, and the nuclei are at rest. DD-PBE0 has 1/ε∞ of exact exchange, and HISS is a double range-separated hybrid. DD-RSH-CAM has Thomas and Fermi's range here, counting the d shells, which isn't fitted to ε(q) as the published method's is. In the gaps that share is 0.302 and that range 1.29 Å⁻¹, while for ε∞ DD-PBE0's share is 1.11 over r²SCAN's ε∞ of the cell. The structures are from the one k-point (¼, ¼, ¼), and the levels and masses from a 2×2×2 mesh that includes Γ. Permittivities are by perturbation theory, with the field on a shifted 2×2×2 mesh. The middle of the smooth cutoff is at 540 eV, or 510 in the hybrids and 570 in TASK, and the ageing's trials were at 330.", "film's_making": "The film is modelled by 7 cubic, periodic and stoichiometric cells of 156 atoms, with no surface and no hydrogen of their own. A learned potential cooled each from a melt, at 30 K/ps from 1,900 to 700 K, at no pressure. Most compositions were cooled more slowly, but those like this one then tend to crystallise. 1 more of this film's cells was dropped for beginning to crystallise. r²SCAN relaxed the cells to zero pressure, though a cube keeps a shear stress of about 1 GPa, and aged them: it put a vacancy (neutral, and +2) or a proton at each O, or a hydride beside each metal atom, relaxed, undid that and relaxed again, and kept any form that was over 0.04 eV lower with no O–O or metal–metal bond. A wider search can still find lower ones. A sputtered or ALD film isn't made so, and its structure may differ.", "definitions": "The gap is from the highest filled level to the lowest empty one. The former is a localised tail state, so it isn't a Tauc gap. An edge's zero is the electrostatic potential within 0.5 Å of the O nuclei, less the free atom's, as a mean. It depends on the PAW datasets, so only changes between films in one method mean anything. Those aren't band offsets, since the zero moves with O's neighbours, as a core level does. The mass is the mean of three at the conduction band's minimum, with no carriers. The ions' part is harmonic and at fixed strain, and one soft mode can raise it greatly, so a film's is its cells' median. A metal atom is bonded to each O within 2.65 Å for In, 2.4 for Ga and 2.5 for Zn. The number of atoms that a state is spread over is the inverse of the sum of their shares' squares. Bragg strength is the mean of the three largest |⟨exp(ik·r)⟩|², and crystal-like atoms are counted by Steinhardt's q₆, each for the more ordered of the cations and the anions. A cell that passed 0.35 or 25% was dropped.", "known_errors": "In one cell of InGaZnO₄, Γ alone gave gaps within 0.05 eV (1.1%) of this mesh's in r²SCAN, TASK, HSE06, PBE0, DD-RSH-CAM and G₀W₀, and finer meshes raised r²SCAN's ε∞ by 0.4%. G₀W₀'s gap there, at Γ, was 21% wider from HSE06 than from r²SCAN. Before any ageing, eight cells of InGaZnO₄ that were three times as large had mean gaps at Γ 11 ± 4% narrower in r²SCAN and 7 ± 2% in HSE06 than eight of this size (with standard errors). So the gap isn't converged in size, probably since a larger cell holds a deeper tail state. In r²SCAN those cells were 1.3 ± 0.8% denser, and their mean bonds 0.1 to 0.2% longer. For ten cells drawn at random across the films, r²SCAN in VASP (at 600 eV, with its own PAW datasets) gave gaps at Γ 1.2 to 2.7% narrower than our DFT code's, and pressures of 0.8 to 1.1 GPa, which our DFT code's stiffnesses turn into 0.8 to 1.2% more volume. With harder datasets, at 750 eV and Γ alone, one of them had −0.6 GPa.", "lab_check": "Against measured films, r²SCAN's densities of InGaZnO₄, In₂O₃ and Ga₂O₃ were 2.3% off and the peaks of six bond lengths 0.9% (root mean squares), within our bars of 5 and 2%. Ten measured gaps, of eight compositions from In:Ga:Zn 1:0:1 to Ga₂O₃, were compared with the nearest of ours. On average HSE06's were 21% too narrow, which misses our bar of 15%, r²SCAN's 56%, TASK's 25% and those of G₀W₀ on r²SCAN 6%, while HISS's were 8% too wide, DD-PBE0's 9% and DD-RSH-CAM's 34%. A measured gap is an extrapolated onset, which leaves out the tail states that set these. HSE06's changes with composition were off by 18% of the measured changes (0.14 eV), within our bar of 50%. With no bar set, for InGaZnO₄ and Ga₂O₃ the root of DD-PBE0's ε∞ was 3 to 5% under the refractive index at 620 to 980 nm, and that ε∞ with the ions' part was 1 and 10% over the static permittivity. The masses and edges weren't checked.", "cell": 1, "structure_in_r²SCAN": {"cube's_side_Å": 12.5613, "positions_Å": ["Ga 1.002 10.298 7.080", "Ga 5.719 5.480 5.704", "Ga 11.958 6.804 1.946", "Ga 6.946 10.964 0.299", "Ga 3.445 8.478 6.632", "Ga 8.099 4.254 2.820", "Ga 7.925 5.393 10.704", "Ga 2.517 1.855 6.598", "Ga 2.597 10.569 11.863", "Ga 7.525 2.556 5.174", "Ga 1.018 6.943 4.843", "Ga 5.123 4.866 8.960", "Ga 7.316 8.326 11.725", "Ga 10.046 11.374 1.901", "Ga 1.920 1.296 3.425", "Ga 9.025 10.122 10.015", "Ga 5.878 10.965 3.712", "Ga 7.967 0.859 2.235", "Ga 10.961 5.891 7.161", "Ga 0.710 7.340 11.718", "Ga 11.380 1.193 3.413", "Ga 6.399 8.538 5.443", "Ga 8.904 6.353 0.959", "Ga 8.797 8.137 7.179", "Zn 10.292 7.467 9.952", "Zn 1.759 8.855 2.096", "Zn 0.414 4.002 0.049", "Zn 8.924 10.260 4.631", "Zn 10.805 3.695 1.690", "Zn 12.508 0.651 6.632", "Zn 5.628 10.425 9.985", "Zn 0.487 4.168 3.367", "Zn 5.855 1.104 12.244", "Zn 7.307 11.236 7.425", "Zn 0.724 11.595 1.567", "Zn 3.020 10.299 4.230", "Zn 7.944 4.856 7.581", "Zn 9.067 2.568 12.106", "Zn 11.294 8.433 5.129", "Zn 4.696 8.942 1.235", "Zn 12.420 9.615 9.810", "Zn 10.782 8.988 0.005", "Zn 9.695 0.377 6.104", "Zn 3.929 11.877 1.571", "Zn 5.974 7.715 8.592", "Zn 4.258 11.594 6.820", "Zn 10.154 2.771 8.046", "Zn 1.444 0.647 9.168", "Zn 0.307 3.756 8.047", "Zn 0.747 7.109 7.948", "Zn 12.200 10.998 4.234", "Zn 5.147 2.580 6.882", "Zn 11.374 5.025 10.301", "Zn 3.904 7.239 3.763", "Zn 1.840 1.064 11.874", "Zn 5.004 0.879 4.065", "Zn 2.861 5.286 6.866", "Zn 8.674 6.775 4.352", "Zn 2.902 8.899 9.605", "Zn 7.967 0.166 10.347", "Zn 10.301 3.653 5.100", "Zn 11.398 2.006 10.804", "Zn 6.155 6.368 2.172", "Zn 6.464 3.569 0.492", "Zn 3.570 3.025 11.044", "Zn 7.130 2.691 9.649", "Zn 10.436 12.409 9.092", "Zn 4.676 0.697 9.219", "Zn 3.319 2.662 1.395", "Zn 12.004 11.641 11.557", "Zn 3.103 4.186 4.340", "Zn 2.150 5.592 10.102", "O 4.781 5.734 7.336", "O 1.072 2.027 7.703", "O 7.072 9.692 4.196", "O 12.130 6.998 6.242", "O 2.199 3.128 2.974", "O 7.052 8.812 7.179", "O 9.367 8.396 5.395", "O 11.108 3.019 12.461", "O 8.567 3.528 8.755", "O 9.943 0.636 2.401", "O 3.866 4.756 10.276", "O 4.450 10.346 2.693", "O 9.473 8.758 8.750", "O 7.976 2.456 3.364", "O 9.573 1.180 10.709", "O 2.146 7.470 10.616", "O 5.968 1.674 5.457", "O 3.602 0.944 2.684", "O 11.224 4.114 6.771", "O 0.923 10.430 11.202", "O 0.227 0.686 10.815", "O 7.396 11.001 11.056", "O 8.445 11.551 5.947", "O 12.295 9.940 5.822", "O 5.405 11.951 0.333", "O 2.213 7.143 6.407", "O 12.347 4.984 1.735", "O 4.601 11.625 4.929", "O 11.769 8.211 11.055", "O 2.181 8.097 3.841", "O 7.580 1.754 0.642", "O 6.436 8.642 10.179", "O 1.070 9.011 8.434", "O 4.464 5.478 4.410", "O 3.849 0.879 7.407", "O 11.447 0.231 4.981", "O 9.677 5.823 10.771", "O 4.740 2.674 0.092", "O 4.566 7.218 1.995", "O 10.435 7.340 1.050", "O 2.727 10.210 6.322", "O 11.600 6.404 8.813", "O 6.508 9.197 0.567", "O 10.801 0.961 7.657", "O 10.843 10.848 10.154", "O 6.542 0.022 3.110", "O 6.395 4.458 2.155", "O 10.428 10.447 3.431", "O 0.762 11.910 7.876", "O 12.069 7.320 3.678", "O 1.993 2.908 12.474", "O 8.619 11.559 8.851", "O 3.733 10.462 10.440", "O 3.393 3.433 6.178", "O 11.424 10.873 0.740", "O 1.701 1.010 5.193", "O 7.484 3.739 11.373", "O 6.265 1.085 10.327", "O 3.042 1.262 10.236", "O 9.153 6.306 7.160", "O 9.087 8.938 11.494", "O 2.932 9.402 0.647", "O 5.590 11.472 8.275", "O 0.631 7.735 0.951", "O 6.863 4.098 6.113", "O 6.899 6.800 5.237", "O 9.138 4.900 4.208", "O 11.576 3.337 9.439", "O 9.117 4.496 1.251", "O 2.278 12.105 0.433", "O 11.388 3.038 3.509", "O 0.484 5.471 11.336", "O 1.393 5.144 4.701", "O 7.997 6.771 2.505", "O 1.278 10.636 3.154", "O 8.314 11.570 1.351", "O 6.769 5.811 9.230", "O 1.539 5.219 8.275", "O 4.204 8.418 8.264", "O 5.469 3.098 8.665", "O 4.600 8.512 5.205", "O 9.153 2.258 5.921", "O 0.397 0.777 2.494", "O 7.530 6.540 12.218"], "greatest_shear_stress_from_being_held_cubic_GPa": 1.6}, "network_in_r²SCAN": {"percent_of_atoms_by_their_number_of_bonds": {"Ga": {"4": 88, "5": 12}, "Zn": {"3": 2, "4": 85, "5": 12}, "O": {"3": 48, "4": 52}}, "bonds'_quartiles_Å": {"Ga–O": [1.83, 1.853, 1.889], "Zn–O": [1.936, 1.983, 2.042]}, "percent_of_linked_polyhedra_that_share": {"a corner": 90, "an edge": 10, "a face": 0}, "radius_of_a_cell's_widest_void_to_the_nuclei_Å": 2.8, "Bragg_strength": 0.16, "percent_of_crystal-like_atoms": 0, "mean_Bader_charges_e": {"Ga": 1.93, "Zn": 1.31, "O": -1.3}}, "edge_states_in_HSE06": {"highest_filled": {"atoms_that_it_is_spread_over": 7, "percent_on": {"Ga": 1, "Zn": 20, "O": 79}}, "lowest_empty": {"atoms_that_it_is_spread_over": 139, "percent_on": {"Ga": 15, "Zn": 38, "O": 48}}}, "warnings_on_these_values": ["permittivities: soft_polar_mode"], "values": {"gap, in eV": {"r²SCAN": 1.54, "TASK": 2.6, "HSE06": 2.8, "HISS": 3.71, "DD-PBE0": 4.03, "DD-RSH-CAM": 4.88, "G₀W₀ on r²SCAN": 3.45}, "valence edge against a reference at the O atoms, in eV": {"r²SCAN": -9.98, "TASK": -10.46, "HSE06": -10.9, "HISS": -11.91, "DD-PBE0": -11.7, "DD-RSH-CAM": -12.58}, "conduction edge against a reference at the O atoms, in eV": {"r²SCAN": -8.44, "TASK": -7.86, "HSE06": -8.1, "HISS": -8.2, "DD-PBE0": -7.68, "DD-RSH-CAM": -7.7}, "electron's effective mass, in m₀": {"r²SCAN": 0.263, "TASK": 0.325, "HSE06": 0.294}, "optical permittivity ε∞": {"r²SCAN": 3.77, "DD-PBE0": 3.32}, "ions' part of the static permittivity": {"r²SCAN": 8.0}, "density, in g/cm³": {"r²SCAN": 5.16}, "mean Ga–O bond, in Å": {"r²SCAN": 1.867}, "mean Zn–O bond, in Å": {"r²SCAN": 2.005}, "mean number of bonds of Ga": {"r²SCAN": 4.12}, "mean number of bonds of Zn": {"r²SCAN": 4.1}, "mean number of bonds of O": {"r²SCAN": 3.52}}, "ageing_in_r²SCAN": {"trials": 324, "of_which_lowered_the_cell": 0, "lower_forms_taken": 0, "each_cell's_fall_in_energy_eV": [0.0], "like_trials_afterwards_at_random_sites": 24, "falls_of_over_0.04_eV_in_those": []}, "note_on_the_runs": "A run of the ageing, or of its test, holds dozens to hundreds of relaxations, of which only the longest gives the steps and atoms below. A figure in a warning there is one run's.", "run_times": ["anneals by molecular dynamics, and relaxations with a learned potential, and not DFT, 5 runs (156 atoms): 131 to 1,060 s each on one shared H100.", "r²SCAN relaxation of the atoms and the volume, in our DFT code (156 atoms): 50 s on 16 vCPUs (AMD EPYC).", "r²SCAN relaxations that age the cell, in our DFT code (155 atoms): 849 s on one H200.", "permittivities by perturbation theory, in r²SCAN and then DD-PBE0, in our DFT code (156 atoms): 141 s on one H200.", "single points in r²SCAN, TASK, HSE06, HISS, DD-PBE0, DD-RSH-CAM, with the search for lower states, in our DFT code (156 atoms): 138 s on one H200.", "G₀W₀ on r²SCAN, in our DFT code (156 atoms): 35 s on one H200.", "effective masses by perturbation theory, in r²SCAN, TASK and HSE06, in our DFT code (156 atoms): 18 s on one H200.", "r²SCAN relaxations that test the cell's ageing, in our DFT code (155 atoms): 72 s on one H200."]}